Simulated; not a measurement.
{"formula": "Dy12Mn5C15", "space_group": "P-62m", "property": "magnetic moments under pressure", "method": {"name": "r²SCAN, from cells of slightly less and more volume with the shape and atoms relaxed, at 0 K", "program": "our DFT code", "known_error": "In our tests of r²SCAN on three strongly magnetic metals, the net moment's fall with pressure was within 12% of the measured one in two of them, but three times too small in YFe₂, and in 29 crystals whose d ln m/d ln V was 1 or more, another meta-GGA found no magnetic order in half, and typically differed by a factor of two in the rest; none of those tests used our PAW files with 4f in the core."}, "notes": ["The remaining notes are on the crystal's structure and ground state.", "Dy is calculated as trivalent, with its 4f electrons held in the core, so their moment and levels are left out. Its PAW file is pslibrary's, regenerated with an added f projector that was set by agreement with VASP.", "r²SCAN can give a metal moments that are too large, or that the real one lacks, and can choose the wrong order."], "structure": {"cell": {"a": 10.454, "c": 5.054}, "sites": [["Dy", "3f", 0.2069, 0, 0], ["Dy", "3f", 0.5716, 0, 0], ["Dy", "6k", 0.1858, 0.4557, 0.5], ["Mn", "2c", "1/3", "2/3", 0], ["Mn", "3g", 0.8461, 0, 0.5], ["C", "3g", 0.2057, 0, 0.5], ["C", "3g", 0.5445, 0, 0.5], ["C", "3g", 0.6728, 0, 0.5], ["C", "6j", 0.1967, 0.4778, 0]], "relaxed_in": "r²SCAN", "starting_structure": "a calculated one from the Materials Project"}, "values": {"log_moment_slope_with_log_volume": 3.98, "hydrostatic_bulk_modulus_GPa": 121}, "ground_state": {"method": "r²SCAN", "program": "our DFT code", "energy_above_hull_meV_per_atom": 0, "magnetic_order_without_4f_moments": "ferrimagnetic"}, "notes_on_the_results": {"notes": ["With 2% less and more volume (steps of 0.02 in ln V), and the shape and atoms relaxed, in the same magnetic order, the pressure changes by +2.52 and −2.31 GPa, which is a bulk modulus of 121 GPa. Each 1% of volume changes a by 0.32% and c by 0.35%.", "The integral of the spin density's size, which is 0.34 μB per atom, changes by −8.17% when squeezed and by +7.74% when stretched, so d ln m/d ln V is 3.98. The net moment changes by +0.113 and −0.082 μB per formula unit."]}, "run_times": {"this_property": ["Our DFT code, r²SCAN relaxation in a fixed cell, 5 runs (32 atoms, 250 k-points, spin-polarised): from 2.2 min (2 steps) to 3.8 min (5 steps) on 16 vCPUs (AMD EPYC), summing to 16 min."]}}